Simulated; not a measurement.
{"formula": "BaGd2ZnO5", "space_group": "Pnma", "property": "magnetic ground state among collinear orders", "method": {"name": "r²SCAN", "program": "dft", "known_error": "On compounds whose moments are Gd's in our tests, it told rightly whether a magnet has a net moment or is an antiferromagnet in 74 of 88, and gave a net moment to 14 of the 68 antiferromagnets. Its competing phases and elements may have used any of our builds. Put on one zero, their energies agreed within 0.13 meV per atom in nine of ten, but about one magnetic run in fifty ended in another state."}, "notes": ["The moments are spins alone, and a site's is that within a sphere whose radius is about 0.4 of its atom's shortest bond.", "A label such as Gd1 counts that element's sites, in the structure's order.", "The gap in r²SCAN is typically 20 to 30% too narrow, by our tests."], "caution": "Some of these results are doubtful; see the notes after them.", "structure": {"cell": {"a": 12.468, "b": 5.768, "c": 7.15}, "sites": [["Ba", "4c", 0.0998, 0.25, 0.0764], ["Gd", "4c", 0.2075, 0.25, 0.6189], ["Gd", "4c", 0.4254, 0.25, 0.8987], ["Zn", "4c", 0.3498, 0.25, 0.3087], ["O", "4c", 0.4006, 0.25, 0.5699], ["O", "8d", 0.0654, 0.5049, 0.668], ["O", "8d", 0.2248, 0.0035, 0.3551]], "relaxed_in": "r²SCAN", "starting_structure": "a measured one from the Crystallography Open Database"}, "values": {"magnetic_order": "antiferromagnetic", "kind_of_order_is_decided_in_this_method": false, "net_moment_μB_per_formula_unit": 0.0, "site_moments_μB": {"Gd1": [6.86, -6.86], "Gd2": [6.87, -6.87]}, "list_of_orders": [{"order": "the ground state's order (spins opposed in all of the Gd1–Gd2 pairs at 3.37 Å, none at 3.52 Å, none of the Gd1–Gd1 pairs at 4.71 Å and all of the Gd1–Gd2 pairs at 5.82 Å)", "energy_meV_per_magnetic_atom": -3.1}, {"order": "spins opposed in all of the Gd1–Gd2 pairs at 3.37 Å, all at 3.52 Å, none of the Gd1–Gd1 pairs at 4.71 Å and all of the Gd1–Gd2 pairs at 5.82 Å", "energy_meV_per_magnetic_atom": -3.1}, {"order": "spins opposed in 3/4 of the Gd1–Gd2 pairs at 3.37 Å, 1/4 at 3.52 Å, half of the Gd1–Gd1 pairs at 4.71 Å and 3/4 of the Gd1–Gd2 pairs at 5.82 Å", "energy_meV_per_magnetic_atom": -3.0}, {"order": "spins opposed in half of the Gd1–Gd2 pairs at 3.37 Å, half at 3.52 Å, all of the Gd1–Gd1 pairs at 4.71 Å and half of the Gd1–Gd2 pairs at 5.82 Å", "energy_meV_per_magnetic_atom": -2.8}, {"order": "parallel spins", "energy_meV_per_magnetic_atom": 0}]}, "ground_state": {"method": "r²SCAN", "program": "dft", "energy_above_hull_meV_per_atom": 0}, "notes_on_the_results": {"notes": ["By their coarse meshes of k-points, the list's energies can be several meV off.", "The magnetic order is undecided, since the lowest states are too close to rank with confidence. One of them has a net moment of 3.5 μB per formula unit, and the values are for another. Spins are opposed in all of the Gd1–Gd2 pairs at 3.37 Å and in none at 3.52 Å. The spins form alternating (001) layers, 1.6 to 2.0 Å apart. The pairs that O bridges at over 140° are Gd–O–Gd at 4.71 Å (164°), all parallel.", "This is the lowest state found from 52 collinear starts. The list's distances and energies, per Gd, are from rougher runs with fewer k-points, on the structure relaxed from parallel spins. With the full k-points, and relaxed only where that promised a gain, this state lies 3.1 meV per Gd below parallel spins. Relaxing this order promised next to no gain, so its structure is the one to which the parallel start relaxed. The list leaves out further states, from −3.0 up."]}}